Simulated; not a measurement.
{"formula": "Li2PdO2", "space_group": "Immm", "property": "electric field gradients and quadrupole couplings", "method": {"name": "r²SCAN", "program": "dft", "known_error": "In our tests on 74 crystals, 83 quadrupole couplings of various elements lay typically 10% from the measured ones, and within 25% four times in five, though small ones can be far off."}, "notes": ["The gradients are for atoms at rest. Vzz is the tensor's principal value of largest size. A coupling is the size of eQVzz/h, for the isotope's tabulated quadrupole moment Q (Stone, IAEA, INDC(NDS)-0833, 2021).", "The remaining notes are on the crystal's structure and ground state.", "In our tests on compounds of Rh, Ir, Pd, Pt or Au with oxygen or a halogen, the gap in r²SCAN was typically 30 to 50% narrower than HSE06's, which may itself be too wide."], "structure": {"cell": {"a": 2.991, "b": 3.743, "c": 9.203}, "sites": [["Li", "4i", 0, 0, 0.2992], ["Pd", "2a", 0, 0, 0], ["O", "4j", 0.5, 0, 0.1509]], "relaxed_in": "r²SCAN", "starting_structure": "a measured one from the Crystallography Open Database"}, "values": {"sites": {"Li": {"Vzz_1e21_V_per_m2": -0.28, "asymmetry": 0.04, "Vzz_axis": "along b", "isotope": "7Li", "quadrupole_coupling_size_MHz": 0.275, "highest_NQR_line_MHz": 0.137}, "Pd": {"Vzz_1e21_V_per_m2": null}, "O": {"Vzz_1e21_V_per_m2": -9.31, "asymmetry": 0.25, "isotope": "17O", "quadrupole_coupling_size_MHz": 5.76, "highest_NQR_line_MHz": 1.71}}}, "ground_state": {"method": "r²SCAN", "program": "dft", "energy_above_hull_meV_per_atom": 0, "magnetic_order": "none"}, "notes_on_the_results": {"notes": ["In 10²¹ V/m², Vzz comes out as −11.9 (asymmetry 0.22) at Pd. That isn't given as a value, since it's what is left of large parts that cancel, on which our codes have disagreed."]}, "run_times": {"this_property": ["r²SCAN single point with electric field gradients (5 atoms, 800 k-points): 6 s on 4 vCPUs (AMD EPYC)."]}}